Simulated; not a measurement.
{"formula": "Ca2ZnAl2", "space_group": "Immm", "property": "optical response and colour of a metal", "method": {"name": "r²SCAN", "program": "dft", "known_error": "In our tests on 21 metals, its reflectance near 633 nm missed the measured one by 4 percentage points in the median, but by 19 to 28 in copper, TiN and AuAl₂, and in an earlier test by 38 in VN."}, "notes": ["The spectrum is that of independent particles, without local fields or spin–orbit coupling. The free electrons' damping isn't calculated, but taken as 0.1 eV. The transitions between bands are smeared by 0.1 eV, and their lifetimes, which would smooth peaks and dips, are left out.", "A reflectance is a flat surface's at normal incidence, and the colour is that of its mirror reflection in daylight. They and ε are means over polarisations. The film is free-standing and has that mean ε, and the sunlight is AM1.5G. The sphere is far smaller than the wavelength, and a value for a range is a mean over photon energy.", "The lowest plasmon is taken as the first energy at which ε₁ rises through zero with an ε₂ under 2, or under 5 if that zero is sharp. The strongest peak of energy loss can lie far higher. Over 8 eV ε₁ often grazes zero, so the plasmon can be many eV wide, and another zero could have counted. Its energy hasn't been tested against measurement."], "values": {"unscreened_plasma_energy_of_free_electrons_eV": 4.4, "least_unscreened_plasma_energy_over_polarisations_eV": 2.84, "polarisation_of_plasmon_and_onset": "along b", "lowest_plasmon_eV": 11.23, "interband_onset_eV": null, "reflectance_percent": {"450 nm": 57, "550 nm": 63, "633 nm": 65, "650 nm": 64}, "permittivity_at_633_nm": {"ε1": -6.9, "ε2": 16}, "interband_ε2": {"0.5 eV": 20, "0.75 eV": 24, "1 eV": 34, "1.25 eV": 40, "1.5 eV": 21, "2 eV": 15, "3 eV": 7.7, "5 eV": 5.1}, "plasmonic_quality_−ε1/ε2_at_633_nm": 0.43, "colour_CIELAB": {"L*": 83, "a*": 0, "b*": 4, "C*": 4}, "sunlight_absorbed_by_an_opaque_piece_percent": 38, "daylight_through_a_10_nm_film_percent": 29, "width_of_hyperbolic_range_eV": 0.14, "absorption_of_a_small_sphere_in_water_um2_per_um3": {"400 to 700 nm": 18, "700 to 1350 nm": 3.9}, "mean_interband_ε2_from_800_to_2500_nm": 29}, "structure": {"cell": {"a": 4.386, "b": 5.561, "c": 9.774}, "sites": [["Ca", "4i", 0, 0, 0.3031], ["Zn", "2b", 0, 0.5, 0.5], ["Al", "4g", 0, 0.252, 0]], "relaxed_in": "r²SCAN", "starting_structure": "a calculated one from the Alexandria database"}, "ground_state": {"method": "r²SCAN", "program": "dft", "energy_above_hull_meV_per_atom": 60, "magnetic_order": "none"}, "notes_on_the_results": {"notes": ["The free electrons' plasma energy is 4.40 eV (4.7 along a, 5.3 along b and 2.8 along c). The plasmon is given for light polarised along b, where the crystal conducts best. That polarisation's ε₁ first rises through zero at 0.96 eV, but with an ε₂ of 56 that is too damped to count as a plasmon. The lowest zero that is sharp, or has little loss, is the plasmon at 11.23 eV.", "Up to 8 eV, the mean ε₂ of the transitions between bands has a local peak of 45 at 1.2 eV. For light polarised along b, the ε₂ of the transitions between bands is already over 1 at 0.3 eV, the lowest energy that is looked at, so no onset is given. A clear window, in which it stays under 1 just above the plasmon, is looked for only where the plasmon lies under 5 eV.", "At 633 nm, by axis, ε is −8.1 + 14i along a, −24 + 14i along b and 11 + 21i along c. Depending on the polarisation, it reflects 62% along a, 83% along b and 49% along c, a contrast of 33 points by the unrounded values.", "The absorption of a small sphere of it in water has no strong, clear peak between 0.5 and 5 eV, but rises to 111 μm² per μm³ by 5 eV. The sphere's plasmon needs ε₁ near −3.5 and a small ε₂.", "From 1.60 eV to 1.74 eV the crystal is hyperbolic: ε₁ is negative for one polarisation and positive for another, and in both larger in size than ε₂. The loss matters least at 1.68 eV, where ε is −11 + 19i along a, −28 + 21i along b and 13 + 13i along c. Its lower end is set by the positive ε₁, and just beyond it ε is 12 + 12i along c. Its upper end is set by the positive ε₁, and just beyond it ε is 14 + 14i along c."]}, "run_times": {"this_property": ["r²SCAN single point with independent-particle optics (5 atoms, 576 k-points, 288-point k-mesh for the optics, 64 bands, k·p interpolation between the k-points): 54 s on 4 vCPUs (Intel Xeon)."]}}